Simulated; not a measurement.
{"formula": "Pd3Te2", "space_group": "Cmcm", "property": "band gap", "method": {"name": "HSE06, without phonons or spin–orbit coupling", "program": "dft", "known_error": "In our tests HSE06 closed several narrow gaps, of up to 0.3 eV, and an optical one of 0.75 eV. A zero can also be false where the real crystal has a lower symmetry."}, "notes": ["The calculation keeps the crystal's symmetry, so it could miss a gap that needs orbitals or charges to order, or atoms to pair.", "The remaining notes are on the crystal's structure and ground state.", "A real form can lie above another if it is made at high pressure or temperature. DFT can also misrank two forms, as r²SCAN puts rutile above anatase, and hcp Co above bcc."], "structure": {"cell": {"a": 3.903, "b": 12.818, "c": 7.932}, "sites": [["Pd", "4c", 0, 0.4655, 0.25], ["Pd", "8f", 0, 0.3381, 0.5688], ["Te", "4a", 0, 0, 0], ["Te", "4c", 0, 0.2578, 0.25]], "relaxed_in": "r²SCAN", "starting_structure": "a calculated one from the Materials Project"}, "values": {"band_gap_eV": 0.0, "band_gap_with_spin_orbit_eV": null}, "ground_state": {"method": "r²SCAN", "program": "dft", "energy_above_hull_meV_per_atom": 63, "band_gap_eV": 0.0, "band_gap_with_spin_orbit_eV": 0.0, "magnetic_order": "none"}, "notes_on_the_results": {"notes": ["HSE06 with spin–orbit coupling wasn't run, since so plain a metal would have no gap with it either.", "The remaining notes are on the crystal's structure and ground state.", "The crystal lies 63 meV per atom above another structure of this formula, one from OQMD in space group R32."]}, "run_times": {"this_property": ["HSE06 single point with band energies (10 atoms, 96 k-points, bands at 8 k-points): 3.6 min on 16 vCPUs (AMD EPYC).", "HSE06 single point (10 atoms, 96 k-points): 87 s on 16 vCPUs (AMD EPYC).", "Together these used 82 vCPU-minutes."]}}